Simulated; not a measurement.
{"fragment": "SiH4", "formula": "SiH4", "covered_by": "Co*, 24 in the cell, or 20.5 a nm²", "face": "CoSi(100)", "about": "Part of a network of reactions for the thermal atomic layer deposition of CoSi on itself. The slab was cut from the crystal at rev-vdW-DF2's lattice (a = 4.419 Å), and is 7.5 Å thick, with its lowest 50% of atoms held and Co and Si outermost. In rev-vdW-DF2 it had the lowest surface energy, by only 1 to 3%, of 29 endings of 6 low-index faces that aren't polar, each in its smallest cell, at chemical potentials midway between those of the film's equilibria with its two neighbouring solids. In rev-vdW-DF2's tests of this slab with Cl, CO and an adatom, a finer k-mesh than the energies' moved an energy of adsorption by up to 0.008 eV (0.5%), a wider cell (where the site was the same) by 0.005 eV (0.3%), and more held layers by 0.01 eV (0.7%), where the percentages are of those energies' mean size. The clean slab has no moment in rev-vdW-DF2, but r²SCAN+rVV10 has a magnetic state that is 20 meV an atom lower, which isn't used.", "method": "Plane-wave PAW DFT in our DFT code. rev-vdW-DF2 made the structures and vibrations, from starts that learned potentials proposed, and r²SCAN+rVV10, optB88-vdW and RPBE are single points on those structures. optB88-vdW is close kin to rev-vdW-DF2, so their agreement shows little. RPBE has no dispersion, so it binds large fragments too weakly, to the slab and to each other. A star marks what is adsorbed. Energies are electronic, with no zero-point energy unless they say so. PET-MAD ran with D3 dispersion. The slab is Co48Si48, with its lowest 48 atoms held, in a cell of 1.17 nm² by 25 Å, with a dipole correction. Its k-mesh is 2×2 shifted for structures and 3×3 for energies, which are extrapolated from a Gaussian smearing of 0.2 eV. Each energy had a search for lower electronic states. rev-vdW-DF2's also tested for a magnet, and the other methods have spin only where it found one. In a bond or a structure the slab's atoms are marked (s) and the layer's (l), and z is from the slab's highest atom under the layer alone. Atoms count as bonded within 1.22 times the sum of their covalent radii plus 0.1 Å, and hollows of different stacking aren't told apart. Wavenumbers are with the slab held still, so by the reduced mass the stretch of a bond to one of its atoms is too low, by up to about half where that atom is much the lighter. The layer is held still too, so the stretch of a heavy atom's bond to one of its light atoms can be several times too low. The layer serves as the surface. Its atoms stay near their places in the lowest arrangement found in which all touch the slab, and none of the slab's moves by over about 1.8 Å. Each energy is taken against that layer alone. Whatever the equation names is added to the whole layer. Whether such a layer would form, or last at a process's temperature, isn't tested here.", "the_layer_alone_in_rev-vdW-DF2": {"copies_by_their_bonds": {"Co to 1 Co and 1 Si": 12, "Co to 2 Co and 3 Si": 6, "Co to 3 Co and 2 Si": 6}, "contacts_of_bonding_length_between_copies": {"Co–Co": 72}}, "known_errors": ["Against 9 binding energies of H, O and small molecules on Ru, Rh and Ir, derived from measurements, the mean absolute error was 0.33 eV (29% of the mean size) in rev-vdW-DF2, 0.49 (43%) in r²SCAN+rVV10, 0.33 (29%) in optB88-vdW and 0.29 (25%) in RPBE. In rev-vdW-DF2, all of them were too strong. RPBE's error is mostly that of NH₃ and two alkanes, which it binds too weakly or not at all. In rev-vdW-DF2, 7 differences between them of over 0.2 eV (0.61 on average) were 25% off, and 100% had the right sign. So rev-vdW-DF2 missed our pass mark (0.2 eV and 25%, with differences under 50% off and 85% right in sign). Trends between faces are barely tested. No measured case had a halogen, a precursor or a large ligand, or was on Mo or a compound.", "That check is of clean faces. Among spectators only two values were checked, water's binding among O on Ru and CO's barrier to burning among O on Rh (with 0.44 of a layer, against the measured 0.5), and the mean absolute error was 0.18 eV (20% of the mean size) in rev-vdW-DF2, 0.33 (37%) in r²SCAN+rVV10, 0.18 (21%) in optB88-vdW and 0.27 (30%) in RPBE. These are too few for a pass.", "A lower arrangement may exist. A fragment that is no step's reactant has seldom had such a start.", "Of 161 random states and tops on covered faces, a search twice as long from another seed found one lower by over 0.1 eV for 29 (18%), by 1.12 eV at most, and only a higher one for 25. It found one for 1 of the 2 that had none.", "In 14 random cases with no spin in the narrower cells, VASP's r²SCAN+rVV10 gave the saddles' heights over their two ends within 0.008 eV of this program's on average (1.0% of their mean size), and 0.04 eV at worst."], "search": "The learned potential PET-MAD relaxed 32 starts, and then 16 changes to the lowest. The starts brought the free molecule down onto the layer, and as that could bond its centre to the surface, 24 more were docked. Another learned potential relaxed the lowest again, with more starts. DFT relaxed 1 of the proposed structures.", "reaction": "SiH4(g) → SiH4*", "its_energy_eV": {"covered": {"rev-vdW-DF2": -1.71, "optB88-vdW": -1.6, "RPBE": -1.0, "signs": "agree"}}, "in_rev-vdW-DF2": {"bonded": "Si to 2 Co; H to 1 Co (×2)", "bonds_to_the_slab_Å": {"Si1–Co(l)": [2.29, 2.29], "H2–Co(l)": [1.57], "H5–Co(l)": [1.54]}, "own_bonds_Å": {"Si1–H2": 1.75, "Si1–H3": 1.5, "Si1–H4": 1.5, "Si1–H5": 1.78}, "bader_charge_e": -0.06, "bader_charges_e": {"Si1": 2.02, "H2": -0.42, "H3": -0.65, "H4": -0.64, "H5": -0.37}, "work_function_eV": {"the_layer_alone": 5.01, "with_it": 5.0}, "moment_of_the_cell_μB": {"the_layer_alone": 41.32, "with_it": 39.65}, "wavenumbers_cm-1": "57 155 174 290 308 504 637 698 854 916 967 1639 1715 2125 2128", "structure_Å": "Si1 0.00 0.00 4.02; H2 -1.58 0.66 3.67; H3 -0.46 -1.17 4.83; H4 0.43 1.06 4.98; H5 1.61 -0.67 3.64; Co(l) -1.18 0.63 2.15; Co(l) 1.29 -0.37 2.16"}, "notes": ["So that value says nothing of the layer's effect, and isn't given."], "doubts": ["Some of these results are doubtful; see the notes after them."], "notes_on_the_results": {"doubts": ["SiH4* has a moment, but r²SCAN+rVV10 would make the whole slab a magnet. So that method ran without spin, and its energy includes rev-vdW-DF2's change with spin, of -4.44 eV.", "On PET-MAD 27 of 32 starts of SiH4* broke up, so it may split as it lands. Its state is only the lowest that stayed whole.", "The layer alone has a moment, but r²SCAN+rVV10 would make the whole slab a magnet. So that method ran without spin, and its energy includes rev-vdW-DF2's change with spin, of -4.89 eV."]}, "run_times": ["a search for a fragment's layers with the learned potential PET-MAD (124 atoms): 4,373 s on 16 vCPUs (AMD EPYC).", "anneals by molecular dynamics, and relaxations with a learned potential, and not DFT (120 atoms): 119 s on one shared H100.", "relaxations with a learned potential, and not DFT, 2 runs (120 to 125 atoms): 2 to 22 s each on one shared H100.", "rev-vdW-DF2 relaxation of a slab in our DFT code, 5 runs (120 to 125 atoms): 285 to 1,258 s each on 16 vCPUs (AMD EPYC, Intel Xeon).", "rev-vdW-DF2 single point on a slab in our DFT code, with a search for lower electronic states, 3 runs (120 to 125 atoms): 233 to 279 s each on 32 vCPUs (AMD EPYC, Intel Xeon).", "a search for a fragment's poses with the learned potential PET-MAD (125 atoms): 583 s on 16 vCPUs (Intel Xeon).", "r²SCAN+rVV10 single point on a slab in our DFT code, with a search for lower electronic states, 2 runs (120 to 125 atoms): 279 to 486 s each on 16 vCPUs (AMD EPYC).", "rev-vdW-DF2 single point on a slab in our DFT code, with a search for lower electronic states, 3 runs (120 to 125 atoms): 120 to 205 s each on 16 vCPUs (AMD EPYC, Intel Xeon).", "optB88-vdW single point on a slab in our DFT code, with a search for lower electronic states, 2 runs (120 to 125 atoms): 328 to 1,145 s each on 32 vCPUs (Intel Xeon).", "RPBE single point on a slab in our DFT code, with a search for lower electronic states, 2 runs (120 to 125 atoms): 1,202 to 1,382 s each on 32 vCPUs (Intel Xeon).", "rev-vdW-DF2 force constants of an adsorbate by finite differences in our DFT code (125 atoms): 2,576 s on 16 vCPUs (Intel Xeon)."]}